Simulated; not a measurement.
{"formula": "Ga3AlN4", "space_group": "Cm", "property": "point defect", "of": {"defect": "Ga vacancy", "site": ["Ga", "2a", 0.2487, 0, 0.5817]}, "method": {"name": "HSE06 supercell at one k-point, with the atoms held where r²SCAN left them after a search in PBEsol, and corrected for its size", "program": "VASP 6.6.1, with our DFT code for the band gap and the permittivities, and pydefect 0.10.1 for the correction", "known_error": "This sort of defect wasn't checked systematically, but donors' levels deeper than 0.1 eV were 0.3 eV from measured ones on average, and anion vacancies' 0.5 eV; it binds localised holes less deeply than our study in r²SCAN, by up to 2 eV in the widest gaps."}, "notes": ["At a charge of −1 or above, the vacancy's holes can bond the anions around it in many ways. So further starting structures brought those anions together, or moved one towards the empty site. The most promising new structures, if any, were also relaxed in r²SCAN, and count where it finds them clearly lower. A still lower one isn't ruled out.", "The remaining notes are on the crystal's structure and ground state.", "The gap in r²SCAN is typically 20 to 30% too narrow, by our tests."], "caution": "Some of these results are doubtful; see the notes after them.", "values": {"host_band_gap_eV": 3.73, "stable_charges": null, "transition_levels": [{"charges": "+3/0", "above_valence_band_eV": null, "below_conduction_band_eV": null}, {"charges": "0/-1", "above_valence_band_eV": 1.58, "below_conduction_band_eV": 2.15}, {"charges": "-1/-2", "above_valence_band_eV": 2.05, "below_conduction_band_eV": 1.68}, {"charges": "-2/-3", "above_valence_band_eV": 2.58, "below_conduction_band_eV": 1.15}]}, "structure": {"cell": {"a": 11.647, "b": 3.164, "c": 5.477, "beta": 118.05}, "sites": [["Ga", "2a", 0, 0, 0], ["Ga", "2a", 0.2487, 0, 0.5817], ["Ga", "2a", 0.498, 0, 0.4964], ["Al", "2a", 0.7482, 0, 0.0808], ["N", "2a", 0.1908, 0, 0.1837], ["N", "2a", 0.4379, 0, 0.7712], ["N", "2a", 0.6879, 0, 0.6937], ["N", "2a", 0.9332, 0, 0.2651]], "relaxed_in": "r²SCAN", "starting_structure": "an ordered model of a disordered alloy, made by putting other elements into a structure from the Materials Project or the Crystallography Open Database and relaxing it with the learned potential PET-OMat"}, "ground_state": {"method": "r²SCAN", "program": "our DFT code", "energy_above_hull_meV_per_atom": 4, "magnetic_order": "none"}, "notes_on_the_results": {"notes": ["Charges from +3 to −3 were calculated, in a supercell of 72 atoms whose images lie 9.5 Å apart. There, at one mean-value k-point, away from Γ, VASP relaxed 49 defect structures with PBEsol, and then, with r²SCAN, the best at each charge that the defect held. A relaxation stops, often at its first step in the second functional, once it is predicted to gain under 4 meV more in the first or 8 meV in the second, and that gain is counted. One that runs out of steps may have up to 50 meV left. The size correction (after Kumagai and Oba) uses a static permittivity of 9.0 to 10.1 by axis. Of three sites it is on the one that is lowest at a charge of −3, by 0.04 and 0.14 eV in PBEsol. Its other charges were started only there, and on another site its levels may differ.", "VASP then ran HSE06 on eight of the defect's structures and on the perfect cell, with the atoms held. Those are the states that were stable in r²SCAN or might become so, and the hybrid hasn't tested any other charge. The valence-band top is the perfect cell's highest level, moved by r²SCAN's step from its k-point to the true top, and the gap of 3.7 eV is HSE06's by our DFT code.", "The study in r²SCAN has these doubts. The closed shell at a charge of +1 came out unstable beside a stable open one, from whose structure it wasn't started. So a lower form or spin of it may have been missed, and its energy and levels aren't settled. The hybrid ran only on its structures, so a level beside a charge of +1 isn't settled here either.", "As the Fermi level rises through the gap, the defect's charge seems to go from +3 to 0, then −1, then −2, then −3. (+3/0) isn't settled, and came out 0.84 eV above the valence-band top and 2.89 eV below the conduction-band bottom. It takes more than one electron at once (negative U), and there the charge +2 lies 0.12 eV higher and +1 lies 0.34 eV higher. (0/−1) lies 1.58 eV above the valence-band top and 2.15 eV below the conduction-band bottom. (−1/−2) lies 2.05 eV above the valence-band top and 1.68 eV below the conduction-band bottom. (−2/−3) lies 2.58 eV above the valence-band top and 1.15 eV below the conduction-band bottom.", "Counting from the valence-band top, the study from r²SCAN's energies, in the same gap, has (+3/0) at 0.64 eV; (0/−1) at 1.60 eV; (−1/−2) unsettled at 2.07 eV; (−2/−3) at 2.78 eV. That study's energy at a charge of −2 isn't plain r²SCAN's, whose self-interaction tends to spread a carrier. The trapped hole's energy is taken from its orbital, as calculated in the same structure without that carrier. Not all of that study's levels are settled.", "At a charge of −3, its 4 nearest N (at first 1.95 Å away) move about 0.15 Å outwards. At a charge of −2, with one unpaired electron and 68% of the atoms' spin on one N, its 4 nearest N (at first 1.95 Å away) move about 0.15 Å outwards. At a charge of −1, with two unpaired electrons and 79% of the atoms' spin on three N, its 4 nearest N (at first 1.95 Å away) move about 0.15 Å outwards. At a charge of 0, with three unpaired electrons and 82% of the atoms' spin on four N, its 4 nearest N (at first 1.95 Å away) move about 0.15 Å outwards. At a charge of +3, one N atom nearby moves 2.1 Å, into the empty site, and then has 3 N at 1.53 to 1.58 Å.", "With self-interaction taken out, the study in r²SCAN traps a hole 2.78 eV from the valence-band top, at a charge of −2. Methods can differ by half an eV or more on such a carrier, even on one structure.", "Each charge's spin was chosen at a k-point that splits degenerate levels, and in PBEsol unless another came close there, so a higher one may be the true one. At a charge of +3 it has in effect become N on Ga's site beside a vacancy of N. No barrier to that change was calculated, so a plain vacancy may persist, with other levels. Only the nearest neighbours are listed, so longer bonds may be left out.", "HSE06 often makes so wide a gap too narrow, by a few tenths of an eV or, in the widest, by over 2 eV, so levels may lie further from one edge or both than is given, and one just inside the true gap may be missed.", "Another form of this crystal is 1 meV per atom lower, so this one may be unstable to a distortion that this supercell can't hold."]}, "run_times": {"this_property": ["Our DFT code, r²SCAN single point (8 atoms, 120 k-points): 7 s on 4 vCPUs (AMD EPYC).", "Our DFT code, HSE06 single point (8 atoms, 135 k-points): 28 s on 16 vCPUs (AMD EPYC).", "Our DFT code, r²SCAN single point with band energies (8 atoms, 243 k-points, bands at 4 k-points): 7 s on 4 vCPUs (AMD EPYC).", "Our DFT code, r²SCAN DFPT Γ-point phonons, permittivity and Born charges with their ground state (8 atoms, 200 k-points, further k-points of its own for the field's response): 19 s on 16 vCPUs (AMD EPYC).", "pydefect, finite-size charge corrections, 68 runs: 2 to 4 s each on 4 vCPUs, summing to 2.5 min.", "Its runs, timed or not, include those on the perfect crystal, and the semilocal search for the defect's structures."]}}